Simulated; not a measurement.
{"material": "YIr on ZnO(0001)", "family": "contacts to zinc oxide and gallium oxide", "design": {"semiconductor": "ZnO", "face": "(0001)", "contact": "YIr"}, "name": "YIr on ZnO(0001)", "semiconductor": "ZnO", "semiconductor_face": "(0001)", "contact": "YIr", "contact_structure": "relaxed from COD 1523282", "contact_space_group": "Pm-3m", "spin": "none, so any magnetic order is left out", "terminating_element": null, "segregated_element": null, "method": "Periodic cells of alternating semiconductor and contact, each with two interfaces and its own orientation of the contact, which takes the strain. The learned potential PET-MAD chose each cell's endings and arrangement. Our DFT code then relaxed all but the semiconductor's middle in r²SCAN (PAW, 480 eV). A barrier joins r²SCAN's Fermi level to the bulk's HSE06 band edges through the electrostatic potential in that middle, with spin–orbit coupling in the valence edge. It is the named face's, and the interface energy is the mean of that face's and the opposite one's. The interface energy is against the bulk semiconductor and the strained contact, whose strain energy is the learned potential's, at the chemical potentials given, which are in the middle of any range that is left free, and against the pure element for any added atoms. That with no reservoir has each cell at the potentials that favour it least, of those that the two crystals allow. A relaxation has settled once its forces are under 0.12 eV/Å and the next step promises under 0.03 eV, or once they are under 0.35 eV/Å and two steps have gained under 0.03 eV.", "check_against_measurements": {"summary": "This method failed its comparison with measurements on such contacts. Against published electron barriers of 28 contacts on ZnO and β-Ga₂O₃, it was 0.57 eV off (root mean square), and 0.28 eV too low on average. The difference between two contacts was 0.75 eV off, which is worse than the 0.25 eV of predicting none, as it makes barriers vary with the metal far more than measured ones do. Compounds and interface energies are unchecked. That comparison came before the search was made to favour stoichiometric faces, and a rerun of most of its cases was still worse than predicting none. The calculated gaps of ZnO and β-Ga₂O₃ are only 2.50 and 4.19 eV, against a measured 3.35 (as quoted in Allen's thesis, University of Canterbury, 2008) and 4.88 (as quoted by Mock et al., Physical Review B 96, 245205, 2017), so hole barriers are probably too low. So these values are this method's, and aren't known to be a real contact's.", "properties": {}}, "notes": ["on this polar face the barrier is rough, as the potential's slope in the semiconductor's middle is followed in a straight line to the face", "every interface is clean and at 0 K; the search lets the outer 3 to 4 Å of each crystal mix, which for a reactive metal can take up most or all of the contact, as that may be only 11 Å thick", "the search is short and can miss the lowest arrangement, and the barriers have no image lowering or band bending", "the k-mesh is shifted to leave out the zone's centre, so states at a band's very edge aren't sampled; a negative barrier means that the Fermi level lies in the band, and its size is rough", "VASP supplied the band edges' small steps from the k-mesh to the true extrema, and the spin–orbit shift", "in choosing the cells, any more or less O than a stoichiometric face has was priced at whichever end of the semiconductor's range of chemical potentials favours it least", "the search could add or remove outer atoms, so the element that meets the contact needn't be the one that usually ends this face"], "caution": "Some of these results are doubtful; see the notes after them.", "electron_barrier_eV": -0.08, "hole_barrier_eV": 2.58, "hse06_band_gap_eV": 2.5, "interface_energy_J_per_m2": -2.07, "interface_energy_with_no_reservoir_J_per_m2": -0.17, "values_are": "means over the cells", "cells_without_a_result": 0, "barrier_standard_error_eV": 0.27, "barrier_standard_error_is": "from the 0.27 eV by which such a contact's cells usually scatter", "chemical_potentials_against_the_elements_eV": {"Zn": -1.64, "O": -1.64, "Y": -0.88, "Ir": -0.88}, "cells": [{"contact_face": "(111)", "contact_strains_percent": [2.4, 2.4], "area_angstrom2": 63.6, "formula": "Ir17O62Y23Zn56", "electron_barrier_eV": -0.08, "hole_barrier_eV": 2.58, "interface_energy_J_per_m2": -2.07, "rough_electron_barrier_at_the_opposite_face_eV": -0.46, "depth_of_the_deepest_atom_whose_bonding_differs_from_the_bulks_angstrom": 5.3, "k_mesh": [4, 4, 1], "largest_force_eV_per_angstrom": 0.114, "relaxation_settled": true, "thickest_mixed_layer_angstrom": 1.9, "contact_atoms": 40, "contact_atoms_over_3.6_angstrom_from_the_semiconductors": 25, "structure_from_the_learned_potential": {"lattice_angstrom": [[-1.619, 8.415, 0.0], [-6.478, -5.61, 0.0], [0.63, 1.132, 35.994]], "species": ["Ir", "Ir", "Ir", "Y", "Y", "Y", "Ir", "Ir", "Ir", "O", "Y", "Y", "Y", "Y", "O", "O", "O", "O", "O", "O", "O", "Zn", "Zn", "Zn", "Zn", "Zn", "Zn", "Zn", "O", "O", "O", "O", "O", "O", "O", "Zn", "Zn", "Zn", "Zn", "Zn", "Zn", "Zn", "O", "O", "O", "O", "O", "O", "O", "Zn", "Zn", "Zn", "Zn", "Zn", "Zn", "Zn", "O", "O", "O", "O", "O", "O", "O", "Zn", "Zn", "Zn", "Zn", "Zn", "Zn", "Zn", "O", "O", "O", "O", "O", "O", "O", "Zn", "Zn", "Zn", "Zn", "Zn", "Zn", "Zn", "O", "O", "O", "O", "O", "O", "O", "Zn", "Zn", "Zn", "Zn", "Zn", "Zn", "Zn", "O", "O", "O", "O", "O", "O", "O", "Zn", "Zn", "Zn", "Zn", "Zn", "Zn", "Zn", "Zn", "Zn", "Zn", "O", "O", "O", "Zn", "Zn", "O", "O", "O", "O", "Y", "Zn", "Y", "O", "O", "Y", "Y", "O", "O", "O", "Zn", "Ir", "Ir", "Y", "Y", "Y", "Ir", "Ir", "Ir", "Y", "Y", "Y", "Ir", "Ir", "Ir", "Y", "Y", "Y", "Ir", "Ir", "Ir", "Y", "Y", "Y"], "cartesian_positions_angstrom": [[-3.648, 6.255, -16.081], [-5.245, 1.661, -16.112], [-6.88, -3.01, -15.917], [-2.515, 0.638, -15.289], [-7.332, -0.175, -15.236], [-5.916, 4.435, -15.049], [-4.528, -0.937, -14.298], [-8.078, 2.352, -14.254], [-2.563, 3.28, -14.206], [-4.47, 3.914, -13.377], [-3.627, 5.918, -13.129], [-5.182, 1.848, -13.014], [-6.229, -1.814, -12.474], [-1.476, 0.902, -12.238], [-6.416, -0.084, -10.998], [-3.29, 5.621, -10.882], [-4.896, -2.709, -10.861], [-4.957, 2.653, -10.844], [-1.444, 2.762, -10.875], [-3.057, 0.13, -10.842], [-0.096, 0.067, -10.674], [-4.933, 4.583, -10.3], [-1.662, 4.696, -10.213], [-6.612, 1.786, -10.166], [-4.676, -0.814, -10.146], [-3.262, 2.002, -10.088], [-1.627, -1.038, -9.975], [-6.316, -3.716, -9.91], [-4.874, 4.658, -8.297], [-1.623, 4.673, -8.259], [-6.51, 1.84, -8.212], [-4.823, -0.903, -8.209], [-3.232, 1.911, -8.163], [-1.635, -0.958, -8.069], [-6.447, -3.729, -8.019], [-4.907, 2.813, -7.545], [-6.48, -0.024, -7.534], [-3.266, 5.542, -7.521], [-4.782, -2.767, -7.496], [-1.618, 2.839, -7.48], [-8.088, 2.776, -7.455], [-3.237, 0.047, -7.472], [-4.841, -2.793, -5.55], [-6.478, -0.005, -5.579], [-3.242, 0.014, -5.531], [-4.868, 2.807, -5.586], [0.001, -0.006, -5.512], [-1.62, 2.817, -5.535], [-3.244, 5.594, -5.569], [-6.469, -3.734, -4.896], [-1.619, 4.686, -4.886], [-4.862, -0.928, -4.886], [-6.469, 1.859, -4.89], [-1.627, -0.949, -4.893], [-3.248, 1.888, -4.89], [-4.858, 4.663, -4.886], [-6.478, -3.74, -2.929], [-1.619, 4.675, -2.929], [-4.858, -0.935, -2.929], [-6.478, 1.87, -2.929], [-1.619, -0.935, -2.929], [-3.239, 1.87, -2.929], [-4.858, 4.675, -2.929], [-4.858, -2.805, -2.296], [-6.478, 0.0, -2.296], [-3.239, 0.0, -2.296], [-4.858, 2.805, -2.296], [0.0, 0.0, -2.296], [-1.619, 2.805, -2.296], [-3.239, 5.61, -2.296], [-4.858, -2.805, -0.316], [-6.478, 0.0, -0.316], [-3.239, 0.0, -0.316], [-4.858, 2.805, -0.316], [0.0, 0.0, -0.316], [-1.619, 2.805, -0.316], [-3.239, 5.61, -0.316], [-6.478, -3.74, 0.316], [-1.619, 4.675, 0.316], [-4.858, -0.935, 0.316], [-6.478, 1.87, 0.316], [-1.619, -0.935, 0.316], [-3.239, 1.87, 0.316], [-4.858, 4.675, 0.316], [-6.478, -3.74, 2.296], [-1.619, 4.675, 2.296], [-4.858, -0.935, 2.296], [-6.478, 1.87, 2.296], [-1.619, -0.935, 2.296], [-3.239, 1.87, 2.296], [-4.858, 4.675, 2.296], [-4.858, -2.805, 2.929], [-6.478, 0.0, 2.929], [-3.239, 0.0, 2.929], [-4.858, 2.805, 2.929], [0.0, 0.0, 2.929], [-1.619, 2.805, 2.929], [-3.239, 5.61, 2.929], [-4.855, -2.878, 4.915], [-6.522, 0.016, 4.905], [-3.39, -0.055, 4.805], [-4.817, 2.824, 5.023], [-0.009, -0.022, 4.91], [-1.605, 2.813, 5.044], [-3.194, 5.701, 4.931], [-6.446, -3.82, 5.612], [-1.639, 4.734, 5.621], [-4.933, -0.978, 5.65], [-6.509, 1.873, 5.566], [-1.698, -0.857, 5.594], [-3.215, 1.772, 5.366], [-4.777, 4.756, 5.539], [-2.413, 0.229, 7.595], [-1.365, 2.84, 7.942], [-4.713, -2.495, 7.658], [-6.338, 1.821, 7.571], [-4.619, 4.927, 7.574], [-1.463, 4.727, 7.678], [-4.824, 3.012, 7.833], [-5.995, -0.117, 7.747], [-6.28, -3.838, 7.693], [-3.108, 2.02, 8.374], [-1.697, -0.694, 9.168], [-5.125, -1.296, 9.15], [-2.853, 5.509, 9.297], [-3.408, -1.053, 10.186], [-7.577, 2.896, 9.386], [-5.4, 3.293, 9.821], [-7.443, 0.708, 10.192], [-3.748, 2.225, 10.542], [-6.381, -1.279, 10.93], [-2.151, 3.775, 10.772], [-4.491, 0.325, 11.148], [-5.995, -3.716, 10.876], [-5.587, 4.898, 10.953], [-2.551, -2.037, 12.306], [-1.653, 6.893, 12.15], [-2.529, 4.352, 13.008], [-5.978, -4.489, 12.957], [-4.143, 0.097, 13.266], [-4.763, 2.822, 14.034], [-6.314, -1.814, 14.123], [-1.452, -0.706, 14.248], [-3.577, -2.821, 14.979], [-6.946, 0.973, 14.891], [-1.997, 1.933, 15.176], [-2.54, 4.697, 16.075], [-4.117, -0.02, 16.099], [-5.787, -4.653, 15.991], [-6.279, -1.845, 17.021], [-1.415, -0.973, 17.058], [-4.712, 2.797, 16.952], [-3.608, -2.841, 17.998], [-6.805, 0.92, 17.899], [-1.969, 1.857, 17.933], [-2.502, 4.646, 18.971], [-4.108, -0.051, 18.904], [-5.703, -4.689, 18.894]]}, "structure_relaxed_in_r2scan": {"lattice_angstrom": [[-1.619, 8.415, 0.0], [-6.478, -5.61, 0.0], [0.577, 1.11, 35.996]], "species": ["Ir", "Ir", "Ir", "Y", "Y", "Y", "Ir", "Ir", "Ir", "O", "Y", "Y", "Y", "Y", "O", "O", "O", "O", "O", "O", "O", "Zn", "Zn", "Zn", "Zn", "Zn", "Zn", "Zn", "O", "O", "O", "O", "O", "O", "O", "Zn", "Zn", "Zn", "Zn", "Zn", "Zn", "Zn", "O", "O", "O", "O", "O", "O", "O", "Zn", "Zn", "Zn", "Zn", "Zn", "Zn", "Zn", "O", "O", "O", "O", "O", "O", "O", "Zn", "Zn", "Zn", "Zn", "Zn", "Zn", "Zn", "O", "O", "O", "O", "O", "O", "O", "Zn", "Zn", "Zn", "Zn", "Zn", "Zn", "Zn", "O", "O", "O", "O", "O", "O", "O", "Zn", "Zn", "Zn", "Zn", "Zn", "Zn", "Zn", "O", "O", "O", "O", "O", "O", "O", "Zn", "Zn", "Zn", "Zn", "Zn", "Zn", "Zn", "Zn", "Zn", "Zn", "O", "O", "O", "Zn", "Zn", "O", "O", "O", "O", "Y", "Zn", "Y", "O", "O", "Y", "Y", "O", "O", "O", "Zn", "Ir", "Ir", "Y", "Y", "Y", "Ir", "Ir", "Ir", "Y", "Y", "Y", "Ir", "Ir", "Ir", "Y", "Y", "Y", "Ir", "Ir", "Ir", "Y", "Y", "Y"], "cartesian_positions_angstrom": [[-3.609, 6.287, -16.086], [-5.21, 1.705, -16.12], [-6.841, -2.983, -15.912], [-2.48, 0.664, -15.285], [-7.296, -0.142, -15.237], [-5.883, 4.487, -15.052], [-4.529, -0.905, -14.284], [-8.081, 2.376, -14.25], [-2.516, 3.285, -14.199], [-4.45, 3.934, -13.395], [-3.598, 5.933, -13.132], [-5.192, 1.888, -13.03], [-6.249, -1.824, -12.494], [-1.5, 0.894, -12.216], [-6.432, -0.096, -10.972], [-3.302, 5.611, -10.882], [-4.921, -2.715, -10.847], [-4.955, 2.654, -10.852], [-1.467, 2.756, -10.862], [-3.066, 0.111, -10.794], [-0.114, 0.053, -10.642], [-4.954, 4.589, -10.33], [-1.67, 4.683, -10.223], [-6.616, 1.78, -10.181], [-4.699, -0.825, -10.149], [-3.276, 1.988, -10.076], [-1.636, -1.057, -9.96], [-6.339, -3.718, -9.908], [-4.882, 4.651, -8.304], [-1.632, 4.669, -8.256], [-6.512, 1.835, -8.212], [-4.83, -0.908, -8.2], [-3.238, 1.907, -8.149], [-1.641, -0.972, -8.05], [-6.454, -3.735, -8.01], [-4.913, 2.811, -7.553], [-6.487, -0.028, -7.544], [-3.275, 5.528, -7.524], [-4.788, -2.772, -7.506], [-1.621, 2.838, -7.483], [-8.091, 2.769, -7.465], [-3.244, 0.039, -7.476], [-4.842, -2.796, -5.545], [-6.482, -0.008, -5.576], [-3.244, 0.012, -5.522], [-4.873, 2.804, -5.581], [-0.0, -0.01, -5.509], [-1.622, 2.814, -5.528], [-3.248, 5.588, -5.561], [-6.47, -3.736, -4.906], [-1.62, 4.684, -4.893], [-4.865, -0.93, -4.896], [-6.473, 1.856, -4.899], [-1.63, -0.952, -4.903], [-3.25, 1.887, -4.898], [-4.862, 4.661, -4.893], [-6.478, -3.74, -2.929], [-1.619, 4.675, -2.929], [-4.858, -0.935, -2.929], [-6.478, 1.87, -2.929], [-1.619, -0.935, -2.929], [-3.239, 1.87, -2.929], [-4.858, 4.675, -2.929], [-4.858, -2.805, -2.296], [-6.478, 0.0, -2.296], [-3.239, 0.0, -2.296], [-4.858, 2.805, -2.296], [0.0, 0.0, -2.296], [-1.619, 2.805, -2.296], [-3.239, 5.61, -2.296], [-4.858, -2.805, -0.316], [-6.478, 0.0, -0.316], [-3.239, 0.0, -0.316], [-4.858, 2.805, -0.316], [0.0, 0.0, -0.316], [-1.619, 2.805, -0.316], [-3.239, 5.61, -0.316], [-6.478, -3.74, 0.316], [-1.619, 4.675, 0.316], [-4.858, -0.935, 0.316], [-6.478, 1.87, 0.316], [-1.619, -0.935, 0.316], [-3.239, 1.87, 0.316], [-4.858, 4.675, 0.316], [-6.478, -3.74, 2.296], [-1.619, 4.675, 2.296], [-4.858, -0.935, 2.296], [-6.478, 1.87, 2.296], [-1.619, -0.935, 2.296], [-3.239, 1.87, 2.296], [-4.858, 4.675, 2.296], [-4.858, -2.805, 2.929], [-6.478, 0.0, 2.929], [-3.239, 0.0, 2.929], [-4.858, 2.805, 2.929], [0.0, 0.0, 2.929], [-1.619, 2.805, 2.929], [-3.239, 5.61, 2.929], [-4.837, -2.898, 4.896], [-6.501, 0.015, 4.886], [-3.383, -0.088, 4.801], [-4.77, 2.81, 5.015], [0.028, -0.026, 4.901], [-1.586, 2.812, 4.999], [-3.182, 5.707, 4.93], [-6.43, -3.821, 5.62], [-1.617, 4.732, 5.605], [-4.914, -0.994, 5.661], [-6.47, 1.863, 5.578], [-1.667, -0.825, 5.566], [-3.168, 1.735, 5.43], [-4.762, 4.75, 5.557], [-2.444, 0.293, 7.596], [-1.384, 2.807, 7.938], [-4.734, -2.482, 7.677], [-6.338, 1.798, 7.586], [-4.634, 4.9, 7.59], [-1.482, 4.698, 7.661], [-4.834, 2.988, 7.891], [-5.998, -0.161, 7.746], [-6.286, -3.853, 7.687], [-3.119, 2.049, 8.483], [-1.752, -0.702, 9.131], [-5.185, -1.33, 9.215], [-2.872, 5.496, 9.246], [-3.432, -1.034, 10.203], [-7.617, 2.891, 9.358], [-5.436, 3.286, 9.848], [-7.51, 0.74, 10.198], [-3.774, 2.256, 10.628], [-6.441, -1.219, 10.959], [-2.206, 3.839, 10.802], [-4.521, 0.338, 11.175], [-6.039, -3.734, 10.882], [-5.659, 4.952, 10.867], [-2.667, -2.071, 12.346], [-1.756, 6.916, 12.135], [-2.55, 4.421, 13.026], [-5.925, -4.48, 12.95], [-4.184, 0.073, 13.294], [-4.742, 2.826, 14.089], [-6.344, -1.812, 14.156], [-1.489, -0.723, 14.235], [-3.595, -2.803, 15.035], [-6.972, 1.008, 14.883], [-2.012, 1.935, 15.146], [-2.539, 4.698, 16.068], [-4.137, 0.006, 16.115], [-5.804, -4.626, 15.99], [-6.294, -1.826, 17.026], [-1.423, -0.931, 17.046], [-4.725, 2.811, 16.966], [-3.602, -2.811, 18.008], [-6.831, 0.947, 17.887], [-1.985, 1.904, 17.937], [-2.519, 4.674, 18.982], [-4.126, -0.027, 18.913], [-5.723, -4.66, 18.903]]}}], "notes_on_the_results": {"notes": ["in cell 1 one or more of the contact's atoms have at least four O neighbours, as in their oxide, which the mixed layer's thickness can miss; the barrier is that of this reacted interface", "in cell 1 the two interfaces together hold much more O than the semiconductor's formula gives, as the search could add and remove atoms; a real contact with less O to draw on could have another barrier", "at electron barriers under 0.37 eV the Fermi level is inside r²SCAN's own conduction band, whose electrons may hold the barrier up", "in its cell the two crystals have mixed, so the interface isn't abrupt: the barrier there is that of the mixed layer found, and not of the contact's own crystal and face, and the interface energy includes the heat of that reaction, as far as this thin cell and short search let it go", "the search could add or remove atoms at the chemical potentials given, as if from a reservoir, and the interface energy includes what that gained; had the two crystals been their only source, with pure elements left over, the same cells would give −0.17 J/m², or less if those elements reacted in turn"]}, "run_times": ["structure search with the learned potential PET-MAD (158 atoms): 825 s on 16 vCPUs (AMD EPYC).", "r²SCAN relaxation in our DFT code (158 atoms): 260 s on 16 vCPUs (Intel Xeon).", "r²SCAN single point in our DFT code (158 atoms): 932 s on 16 vCPUs (Intel Xeon)."]}